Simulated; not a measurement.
{"property": "formation energy and charge levels of a defect in a 2D semiconductor or insulator", "host": "monolayer HfSe₂ (1T)", "formula": "HfSe2", "defect": "Pt on a site of Se", "symbol": "Pt_Se", "series": ["Atoms on a site of Se, in monolayer HfSe₂, with what is put in changing", "Monolayers with Pt on the site of an anion, with the host changing"], "method": "Plane-wave PAW DFT in our DFT code, on a free-standing monolayer that repeats only in its plane, with no symmetry and no vibrations. r²SCAN+rVV10 made 63 rough relaxations in a cell of 36 sites at one k-point, from different sites, remade bonds, random moves and net spins, and from the lowest neutral shapes among 120 relaxations in a learned potential. The search had no starts from the learned potential PET-MAD. In 3,051 other cases its starts gave a neutral form over 0.1 eV (4% of a typical gap) below the other first starts' in 1.0%, and such a form of another defect in 2.4%. That test covered only neutral states. r²SCAN+rVV10 relaxed the lowest few at each charge in the main cell of 108 sites at Γ, and HSE06, which has no dispersion here, relaxed the lowest few of those, and each charge's shape at the next. r²SCAN+rVV10 also tried HSE06's lowest. rev-vdW-DF2 relaxed only r²SCAN+rVV10's lowest, or failing that HSE06's. Each of these three functionals has its own lattice, which is held. Forces were brought under 0.025 eV/Å. The charges from −2 to +2 were tried. The screened hybrid is a single point on HSE06's structure. It is r²SCAN with a share of exact exchange that follows the sheet's calculated screening, from 8% at short range to 100% at long range. Spin–orbit coupling is only in the values that name it, which are single points with any moment along the normal. Each listed charge's lowest state in the main cell was tested by our DFT code's search for lower electronic states. A charged cell is corrected to a lone defect by our own form of the dielectric-slab correction (after Komsa and others, Phys. Rev. X 4, 031044), with r²SCAN+rVV10's static polarisabilities and the far atoms' potentials.", "lab_check_and_known_error": "This kind missed its lab check for levels, sites and ionisation energies, and passed it for the type of doping. The levels were measured by tunnelling in Mo and W dichalcogenides on substrates, while these sheets are free, and are themselves uncertain by 0.1 to 0.35 eV. With spin–orbit shifts added, HSE06's one-electron levels missed 21 measured depths by 0.30 eV on average (14% of the gap, against a mark of 10%), mostly by being shallower, and ordered 87% of clearly different pairs rightly. Its charge transition levels missed 12 by 0.29 eV (15%), the screened hybrid's by 0.27 (14%), and both ordered only 55% rightly. HSE06 had the measured type of doping in 24 of 26 cases, and the site, shape or spin in 10 of 14, some of them measured on thicker crystals, and two hosts' ionisation energies missed by 3% on average. Before doubtful measurements were set aside those were 25 of 29, 10 of 15 and, for three hosts, 6%. No formation energy was checked against a measurement. In r²SCAN+rVV10, and mostly in Mo and W dichalcogenides, a cell about twice as large moved formation energies and levels by 0.02 eV on average (under 1% of the mean energy or gap), though a shallow carrier's can move by 0.2. In that functional VASP repeated 49 formation energies to 0.02 eV on average (0.7% of their mean size), and 99 levels to under 0.01 eV (0.3% of the gap). In 59 cases from across this kind, a search with three times the starts found an HSE06 state that was over 0.1 eV lower (4% of a typical gap) at 10 of 195 charges, by up to 0.85 eV, though at none in a Mo or W dichalcogenide.", "definitions": "A defect counts as named while its guests stay near their sites and no other atom leaves its own by most of a bond. Other defects of the same atoms, such as swaps, weren't searched in full. Charge transition levels are thermodynamic, between the lowest shapes and spins found at each charge, and include the weakly screened energy of charging a sheet in vacuum. Of the band gaps, only the screened hybrid's and G₀W₀'s have that energy too, so a level just beyond another method's edge (a negative depth) can be inside a free sheet's gap. The screened hybrid's depths can be a few tenths of an eV too large, as its gap is mostly wider than G₀W₀'s and lacks spin–orbit coupling. A substrate or a dielectric would narrow the gap, and make donors and acceptors shallower. A carrier spreads over the cell if its mean weight on the outer half of the atoms is over 60% of that on all. A charge that is only such a carrier isn't counted, and a method that doesn't hold a charge has no value for its levels. A defect that is positive at mid-gap acts as a donor, and one that is negative as an acceptor, while a neutral one may still be a deep trap. There two charges are given where a level lies within 0.1 eV, and a neutral defect's spread carrier counts as given up. The screening length is 2π times the in-plane polarisability. One-electron levels are Kohn–Sham eigenvalues above that method's valence band, aligned by the far atoms with no charge correction. They're among the ten bands on either side of the last filled one, less those that spread over the cell. Without spin or spin–orbit coupling each holds two electrons. HSE06's solid reservoirs have r²SCAN+rVV10's cells, which are scaled to its own minimum unless they hold layers, chains or molecules. In a limit that is rich in one of the host's elements, the monolayer sets the other's, and no further compound is considered. A method in which the monolayer is unstable against its elements has no such limits. Heights count from the bent sheet, and nearest atoms are in Å from the defect's middle, with z along the normal. Moments are Hirshfeld's. A small v is a vacancy.", "notes": ["HSE06 suits metals poorly, so its formation energies that rest on metallic Pt are less sure, though the levels don't rest on that. In HSE06, r²SCAN+rVV10 and rev-vdW-DF2 that metal has a cohesion of about 4.9, 6.1 and 5.9 eV an atom.", "In r²SCAN+rVV10 the level to the charge +2 lies well inside the valence band, and isn't listed.", "At the charge +1, r²SCAN+rVV10 didn't hold a further hole at the defect.", "At the charge -1, r²SCAN+rVV10 didn't hold a further electron at the defect.", "At the charge -2, r²SCAN+rVV10 didn't hold a further electron at the defect."], "host_values": {"lattice_constants_Å": {"HSE06": [3.771], "r²SCAN+rVV10": [3.755], "rev-vdW-DF2": [3.75]}, "bonds_in_HSE06_Å": {"Hf–Se": [2.68]}, "band_gap_eV": {"HSE06": 1.36, "screened hybrid": 2.06, "r²SCAN+rVV10": 0.95, "rev-vdW-DF2": 0.57, "r²SCAN+rVV10 with spin–orbit coupling": 0.78, "G₀W₀ from r²SCAN, on HSE06's structure": 2.03}, "valence_band_from_the_vacuum_eV": {"HSE06": -6.14, "screened hybrid": -6.49, "r²SCAN+rVV10": -5.9, "rev-vdW-DF2": -5.69, "r²SCAN+rVV10 with spin–orbit coupling": -5.71}, "static_screening_length_in_r²SCAN+rVV10_Å": 133.8, "formation_energy_eV_per_formula_unit": {"HSE06": -4.65, "r²SCAN+rVV10": -4.4, "rev-vdW-DF2": -3.82}}, "formation_energy_when_neutral_eV": {"caution": "Some of these results are doubtful; see the notes after them.", "from fcc Pt and solid Se (P3_121)": {"HSE06": 1.79, "r²SCAN+rVV10": 2.03, "rev-vdW-DF2": 1.62}, "on the two limits": "They are lower bounds, since a guest's own compounds with the host's elements may form first, which can raise them by several eV.", "Hf-rich, with Pt from fcc Pt": {"HSE06": -0.53, "r²SCAN+rVV10": -0.17, "rev-vdW-DF2": -0.29}, "Se-rich, with Pt from fcc Pt": {"HSE06": 1.79, "r²SCAN+rVV10": 2.03, "rev-vdW-DF2": 1.62}, "notes_on_the_results": {"caution": ["The defect overlaps its images, so this value depends on the cell's size. In r²SCAN+rVV10 it moves by +0.15 eV from Γ to the zone's boundary."]}}, "charge_with_the_Fermi_level_at_mid_gap": {"HSE06": "0", "screened hybrid": "0", "r²SCAN+rVV10": "0", "rev-vdW-DF2": "0"}, "charges_stable_within_the_gap": {"HSE06": [0], "screened hybrid": [0]}, "charge_transition_levels": [], "agreement_of_the_methods": "HSE06, r²SCAN+rVV10 and rev-vdW-DF2 agree on the sign of the formation energy from the elements, and span 0.41 eV, or 20% of the largest. HSE06, screened hybrid, r²SCAN+rVV10 and rev-vdW-DF2 agree on its charge at mid-gap.", "states": [{"charge": 0, "method": "HSE06", "net_spin_μB": 0, "structure": "One Pt lies 0.08 Å inwards from a site of Se, with 3 Hf at 2.64 Å.", "Bader_charges_e": ["Pt -1.01"], "one_electron_levels_in_the_gap_eV": {"HSE06": [], "r²SCAN+rVV10 with spin–orbit coupling": []}, "nearest_atoms": ["Pt 0.00 0.00 1.35", "Hf 0.00 -2.12 -0.20", "Hf 1.84 1.07 -0.20", "Hf -1.85 1.07 -0.20", "Se 1.84 -3.20 1.44", "Se -1.85 3.20 1.45", "Se -3.69 0.00 1.45", "Se 3.69 0.01 1.45", "Se -1.85 -3.20 1.44", "Se 1.85 3.20 1.45", "Se 0.00 2.23 -1.75", "Se 1.92 -1.10 -1.75", "Se -1.93 -1.10 -1.75"]}], "run_times": ["r²SCAN+rVV10 single point in our DFT code (36 atoms): 17 s on 4 vCPUs (AMD EPYC).", "r²SCAN+rVV10 rough relaxations of the search, up to eight in turn, in our DFT code, 15 runs (36 atoms): 38 to 765 s each on 4 vCPUs (AMD EPYC 9755).", "relaxations with a learned potential, and not DFT (36 atoms): 7 s on one shared H100.", "r²SCAN+rVV10 single point in our DFT code, 3 runs (108 atoms): 94 to 139 s each on 16 vCPUs (AMD EPYC, AMD EPYC 9755).", "r²SCAN+rVV10 relaxation in our DFT code, 6 runs (108 atoms): 252 to 566 s each on 16 vCPUs (AMD EPYC 9755, Intel Xeon 6975P-C).", "r²SCAN+rVV10 relaxation in our DFT code, in which at least one calculation stopped for want of memory, 2 runs (108 atoms): 535 to 540 s each on 16 vCPUs (AMD EPYC 9755).", "r²SCAN+rVV10 relaxation in our DFT code, 2 runs (108 atoms): 18 to 23 s each on one H100.", "HSE06 single point in our DFT code (108 atoms): 14 s on one H200.", "HSE06 relaxation in our DFT code (108 atoms): 14 s on one H100.", "HSE06 search for a lower electronic state in our DFT code (108 atoms): 61 s on one H100.", "r²SCAN+rVV10 search for a lower electronic state in our DFT code, in which at least one calculation stopped for want of memory (108 atoms): 701 s on 16 vCPUs (AMD EPYC 9755).", "r²SCAN+rVV10 search for a lower electronic state in our DFT code (108 atoms): 24 s on one H100.", "screened hybrid single point in our DFT code (108 atoms): 45 s on one H200.", "screened hybrid single point with a search for a lower electronic state in our DFT code (108 atoms): 107 s on one H100.", "rev-vdW-DF2 single point in our DFT code (108 atoms): 38 s on 16 vCPUs (AMD EPYC).", "rev-vdW-DF2 relaxation with a search for a lower electronic state in our DFT code (108 atoms): 165 s on 16 vCPUs (AMD EPYC 9755).", "r²SCAN+rVV10 spin–orbit single point in our DFT code (108 atoms): 25 s on one H200.", "r²SCAN+rVV10 spin–orbit single point with a search for a lower electronic state in our DFT code (108 atoms): 41 s on one H100."]}